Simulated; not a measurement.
{"formula": "NbRh5Si", "space_group": "P4/mmm", "property": "relaxed structure and formation energy", "method": {"name": "r²SCAN", "program": "dft", "known_error": "On alloys and other crystals with few anions or none in our tests, it missed measured formation enthalpies by 0.05 eV per atom and volumes by 1.5% on average. Its competing phases and elements may have used any of our builds. Put on one zero, their energies agreed within 0.13 meV per atom in nine of ten, but about one magnetic run in fifty ended in another state."}, "notes": ["A learned potential took the relaxation's first steps, and DFT finished it. No distortion of lower symmetry was looked for, except any that an order of spins or orbitals brings, so the crystal may be unstable against one.", "The hull is built from a list of measured and predicted phases of these elements, in the same method. Most of those were relaxed by a learned potential and then loosely by DFT, which in a few left the potential's cell as it was.", "In our tests the cohesive energies of 22 transition metals missed by 0.4 eV per atom on average, and a compound carries its elements' errors in proportion.", "The states at the Fermi level are averaged over about 0.1 eV.", "A label such as Rh1 counts that element's sites, in the structure's order.", "The formation energy is relative to bcc Nb, fcc Rh and diamond Si.", "Our list of phases has no other structure of this formula, so none was compared."], "values": {"formation_energy_eV_per_atom": -0.62, "energy_above_hull_meV_per_atom": 33, "cohesive_energy_eV_per_atom": 6.09, "band_gap_eV": 0.0, "states_at_fermi_level_per_eV_per_atom": 0.57, "unenhanced_sommerfeld_coefficient_mJ_per_K2_per_mol_of_atoms": 1.34, "density_g_per_cm3": 10.42, "volume_Å3_per_atom": 14.46, "magnetic_order": "none", "dimensions_of_bonding": 3, "is_polar": false, "nearest_neighbours_Å": {"Rh–Si": 2.41, "Nb–Rh": 2.72, "Rh–Rh": 2.72}, "neighbours": {"Nb": "12 Rh (8 at 2.72 and 4 at 2.77 Å) [cuboctahedron]", "Rh1": "8 Rh at 2.72 Å and 4 Nb at 2.77 Å [cuboctahedron]", "Rh2": "2 Si at 2.41 Å (109° apart), 2 Nb at 2.72 Å and 7 Rh (2 at 2.72, 4 at 2.77 and 1 at 2.80 Å)", "Si": "8 Rh at 2.41 Å [cube]"}, "shortest_distances_of_other_pairs_Å": {"Nb–Nb": 3.92, "Si–Si": 3.92}, "lowest_mixture_of_other_formulas": [{"formula": "NbRh3", "space_group": "P6_3/mmc", "share_of_atoms": 0.571, "formation_energy_eV_per_atom": -0.582, "structure_is_from": "the Materials Project"}, {"formula": "Rh2Si", "space_group": "Pnma", "share_of_atoms": 0.429, "formation_energy_eV_per_atom": -0.748, "structure_is_from": "the Materials Project"}], "energy_above_that_mixture_meV_per_atom": 33}, "structure": {"cell": {"a": 3.919, "c": 6.59}, "sites": [["Nb", "1a", 0, 0, 0], ["Rh", "1c", 0.5, 0.5, 0], ["Rh", "4i", 0, 0.5, 0.2872], ["Si", "1d", 0.5, 0.5, 0.5]], "relaxed_in": "r²SCAN", "before_relaxation": {"source": "a calculated one from the Alexandria database", "space_group": "P4/mmm", "cell": {"a": 3.949, "c": 6.675}, "sites": [["Nb", "1a", 0, 0, 0], ["Rh", "1c", 0.5, 0.5, 0], ["Rh", "4i", 0, 0.5, 0.2883], ["Si", "1d", 0.5, 0.5, 0.5]]}}, "notes_on_the_results": {"notes": ["No lower state came from starting with parallel or opposed spins."]}, "run_times": {"relaxation_and_ground_state": ["The learned potential PET-MAD, first guess at the structure, which DFT may not use (7 atoms): 11 s on 4 vCPUs (Intel Xeon).", "r²SCAN single point, 12 runs: from 6 s (7 atoms, 384 k-points, light settings) to 25 s (14 atoms, 200 k-points, spin-polarised, light settings) on 4 vCPUs (Intel Xeon), summing to 2.4 min.", "r²SCAN single point (14 atoms, 192 k-points, spin-polarised, light settings): 7 s on 16 vCPUs (AMD EPYC).", "r²SCAN relaxation (7 atoms, 384 k-points, 4 steps): 10 s on 4 vCPUs (Intel Xeon).", "r²SCAN relaxation (7 atoms, 810 k-points, 4 steps): 5 s on 16 vCPUs (AMD EPYC).", "r²SCAN single point with band energies (7 atoms, 392 k-points, bands at 205 k-points): 16 s on 4 vCPUs (Intel Xeon).", "Together these used 15 vCPU-minutes."]}}